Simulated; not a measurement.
{"formula": "SrMnIrO6", "space_group": "P312", "property": "surface energy and band edges", "of": {"face": "(1 1 -2 0)", "termination": "2 O, with O at 0.33 Å beneath it as cut"}, "method": {"name": "r²SCAN+U (U = 1.7 eV on Mn) on a slab", "program": "dft"}, "notes": ["The cut breaks 4.2 Ir–O (1.93 Å), 4.2 Mn–O (1.90 Å) and 4.2 Sr–O (2.51 Å) bonds per nm², for the two new faces together.", "With a U, the d or f electrons at a face may have several states, and no other was sought.", "The slab is bare and stoichiometric. A learned potential (PET-OMat) chose its cut and starting positions, from which r²SCAN+U relaxed it.", "The values leave out spin–orbit coupling.", "The remaining notes are on the crystal's structure and ground state.", "The magnetic orders were compared without spin–orbit coupling, which is strong on Ir, and can change which is lowest.", "r²SCAN+U can choose the wrong magnetic order, or give one to a crystal that really has none."], "caution": "Some of these results are doubtful; see the notes after them.", "values": {"surface_energy_J_per_m2": null, "ionisation_energy_eV": null, "electron_affinity_eV": null}, "structure": {"cell": {"a": 5.08, "c": 5.366}, "sites": [["Sr", "1a", 0, 0, 0], ["Mn", "1d", "1/3", "2/3", 0.5], ["Ir", "1f", "2/3", "1/3", 0.5], ["O", "6l", 0.0045, 0.379, 0.6961]], "relaxed_in": "r²SCAN+U (U = 1.7 eV on Mn)", "starting_structure": "a calculated one from the Alexandria database", "slab": {"atoms": 90, "thickness_A": 12.7, "surface_cell": {"a": 8.8, "b": 10.73, "gamma": 90.0}}}, "ground_state": {"method": "r²SCAN+U", "program": "dft", "energy_above_hull_meV_per_atom": 0, "magnetic_order": "antiferromagnetic"}, "notes_on_the_results": {"notes": ["More than 3.5 Å below the face, neighbouring atoms move 0.5 Å against each other as the slab relaxes, so it may no longer be a piece of this crystal. So its figures are unreliable, and none is given as a value.", "The remaining notes are on the crystal's structure and ground state.", "The crystal has moments on Ir, which has no U, and in our tests on such compounds the gap in r²SCAN+U was typically a third of HSE06's."], "on_the_method": {"known_error": "None applies, since it gives no value."}}, "run_times": {"this_property": ["The learned potential PET-OMat, first guess at the structure, which DFT may not use (18 atoms): 11 s on 4 vCPUs (AMD EPYC).", "The learned potential PET-OMat, screening and relaxations of candidate slabs, 5 runs: from 75 s (at most 96 atoms, 1 face) to 9.3 min (at most 200 atoms, 5 faces) on 16 vCPUs, summing to 21 min.", "r²SCAN+U single point, 16 runs (spin-polarised): from 25 s (36 atoms, 8 k-points, cell with vacuum) to 13 min (90 atoms, 66 k-points, cell with vacuum) on 16 vCPUs, summing to 60 min.", "r²SCAN+U single point (18 atoms, 144 k-points, spin-polarised): 1.7 min on 4 vCPUs (Intel Xeon).", "r²SCAN+U relaxation in a fixed cell, 6 runs (spin-polarised, cell with vacuum): from 92 s (72 atoms, 15 k-points, 4 steps) to 14 min (90 atoms, 9 k-points, 11 steps) on 16 vCPUs, summing to 27 min.", "r²SCAN+U single point with band energies (72 atoms, 24 k-points, bands at 29 k-points, spin-polarised, cell with vacuum): 2.8 min on 16 vCPUs (AMD EPYC).", "r²SCAN+U single point with band energies, 2 runs (18 atoms, bands at 1 k-point, spin-polarised): 13 s (32 k-points) and 30 s (108 k-points) on 4 vCPUs (Intel Xeon).", "HSE06 single point with band energies (18 atoms, 32 k-points, bands at 1 k-point, spin-polarised): 53 s on 16 vCPUs (AMD EPYC).", "HSE06 single point, 2 runs (8 k-points, spin-polarised, cell with vacuum): 6.2 min (36 atoms) and 14 min (54 atoms) on 16 vCPUs (Intel Xeon).", "Together these used 35 vCPU-hours.", "These runs were for 4 cuts of its faces together."]}}